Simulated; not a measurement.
{"formula": "TaIr3", "space_group": "Pm-3m", "property": "phonon spectrum", "method": {"name": "harmonic phonons by finite displacements in r²SCAN", "program": "The DFT code for the forces and phonopy 4.13 for the interpolation, with our own scripts for the force constants and sums", "known_error": "In our tests on crystals that r²SCAN makes metals without moments, the entropy at 298 K was typically 2% from the measured one and at worst 13% too low (13 crystals), the highest optical frequency at Γ, without any longitudinal shift, typically 4% and at worst 14% (14), and the zone's boundary wasn't tested."}, "notes": ["The force constants are from frozen waves at 5 distinct wavevectors, on a superlattice that is at least 11 Å across.", "The electrons are smeared by 0.15 eV, which weakens any anomaly that comes from the Fermi surface.", "The sums over the modes are given whether or not the crystal survives to each temperature, and leave out anharmonicity, thermal expansion and the electrons' part.", "The k-points can move a metal's low modes far: in our tests a denser mesh raised one by half in one metal, and made a large imaginary one real in another.", "An instability that the Fermi surface causes between the calculated wavevectors could be missed, as could a weak one to a uniform strain.", "The Debye temperature is that of a Debye spectrum with the same mean frequency, and can lie far from the usual one, which rests on the sound waves.", "The dispersion's lines are in the reciprocal axes of the conventional cell, and run from Γ up to the wave that doubles the primitive cell. A point with * is interpolated, which is least sure for the lowest branches, and can make a real mode imaginary.", "The values leave out spin–orbit coupling."], "structure": {"cell": {"a": 3.898}, "sites": [["Ta", "1a", 0, 0, 0], ["Ir", "3c", 0, 0.5, 0.5]], "relaxed_in": "r²SCAN", "starting_structure": "a measured one from the Crystallography Open Database"}, "values": {"has_imaginary_modes": false, "highest_frequency_cm-1": 220, "optical_frequencies_at_gamma_cm-1": [125, 125, 125, 139, 139, 139, 178, 178, 178], "frequencies_at_zone_boundary_cm-1": {"R": [93, 93, 93, 108, 108, 108, 127, 127, 165, 165, 165, 220], "X": [117, 117, 123, 123, 140, 140, 160, 167, 174, 184, 184, 194], "M": [123, 131, 131, 144, 144, 148, 151, 152, 161, 161, 185, 207]}, "dispersion_cm-1": {"(ζ, 0, 0)": {"ζ = 0": [0, 0, 0, 125, 125, 125, 139, 139, 139, 178, 178, 178], "ζ = 1/8*": [37, 37, 60, 128, 128, 134, 140, 140, 142, 179, 179, 182], "ζ = 1/4*": [71, 71, 112, 132, 132, 139, 139, 150, 152, 181, 181, 190], "ζ = 3/8*": [99, 99, 133, 133, 138, 138, 150, 157, 168, 183, 183, 194], "ζ = 1/2": [117, 117, 123, 123, 140, 140, 160, 167, 174, 184, 184, 194]}, "(ζ, ζ, 0)": {"ζ = 0": [0, 0, 0, 125, 125, 125, 139, 139, 139, 178, 178, 178], "ζ = 1/8*": [45, 52, 85, 130, 130, 139, 139, 140, 147, 179, 179, 185], "ζ = 1/4*": [84, 94, 135, 139, 141, 141, 142, 156, 162, 177, 178, 197], "ζ = 3/8*": [113, 124, 132, 141, 143, 147, 147, 163, 167, 168, 179, 204], "ζ = 1/2": [123, 131, 131, 144, 144, 148, 151, 152, 161, 161, 185, 207]}, "(ζ, ζ, ζ)": {"ζ = 0": [0, 0, 0, 125, 125, 125, 139, 139, 139, 178, 178, 178], "ζ = 1/8*": [56, 56, 103, 131, 131, 135, 145, 147, 147, 180, 180, 188], "ζ = 1/4": [92, 92, 124, 131, 131, 153, 158, 158, 172, 172, 172, 202], "ζ = 3/8*": [102, 102, 112, 116, 116, 127, 142, 142, 165, 165, 176, 214], "ζ = 1/2": [93, 93, 93, 108, 108, 108, 127, 127, 165, 165, 165, 220]}}, "density_of_states": {"bin_width_cm-1": 20, "percent_of_modes": [0, 0, 1, 1, 4, 13, 25, 20, 25, 7, 5, 0]}, "mean_frequency_cm-1": 146, "mean_frequency_by_element_cm-1": {"Ta": 139, "Ir": 149}, "debye_temperature_of_the_mean_frequency_K": 281, "widest_gap_cm-1": 0, "zero_point_energy_meV_per_atom": 27.2, "vibrational_free_energy_meV_per_atom": {"50 K": 27, "100 K": 23, "200 K": 4, "298 K": -27, "600 K": -165, "1000 K": -409}, "vibrational_entropy_J_per_K_mol_atoms": {"50 K": 2.6, "100 K": 11.3, "200 K": 25.5, "298 K": 34.8, "600 K": 51.8, "1000 K": 64.5}, "isochoric_heat_capacity_J_per_K_mol_atoms": {"50 K": 7.3, "100 K": 17.4, "200 K": 22.7, "298 K": 23.9, "600 K": 24.7, "1000 K": 24.8}, "isochoric_specific_heat_at_298_K_J_per_g_K": 0.126, "mean_on_site_force_constant_N_per_m": {"Ta": 213, "Ir": 263}, "rms_displacement_along_one_axis_at_298_K_Å": {"Ta": 0.049, "Ir": 0.047}, "rms_displacement_along_one_axis_at_0_K_Å": {"Ta": 0.026, "Ir": 0.025}}, "ground_state": {"method": "r²SCAN", "program": "dft", "energy_above_hull_meV_per_atom": 0, "magnetic_order": "none"}, "notes_on_the_results": {"notes": ["The zone's boundary is listed only where a wave doubles the cell. The softest mode there has 83% of its kinetic energy on Ta and 17% on Ir. Ta moves furthest.", "The spectrum has no gap wider than 6 cm⁻¹."]}, "run_times": {"this_property": ["r²SCAN single point (4 atoms, 3,456 k-points): 7 s on 4 vCPUs (AMD EPYC).", "r²SCAN single point, 8 runs: from 16 s (4 atoms, 3,456 k-points) to 3.1 min (16 atoms, 864 k-points) on 16 vCPUs, summing to 9.0 min.", "phonopy, phonon spectrum and thermal properties from given force constants (4 atoms): 2 s on 4 vCPUs (AMD EPYC).", "phonopy, phonon density of states from given force constants (4 atoms): 2 s on 4 vCPUs (AMD EPYC).", "phonopy, phonon dispersion from given force constants (4 atoms): 2 s on 4 vCPUs (AMD EPYC).", "Together these used 2.4 vCPU-hours."]}}